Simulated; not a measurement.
{"formula": "Nb2FeP", "space_group": "P2_1/m", "property": "altermagnetism and spin splitting", "method": {"name": "r²SCAN", "program": "dft", "known_error": "Its classing of a given order agreed with a second analysis for all 137 antiferromagnets in our tests, so it is as sure as the calculated order and structure."}, "notes": ["The remaining notes are on the crystal's structure and ground state.", "r²SCAN puts the magnetic metals Cr, Fe and Co too low in energy beside many of their compounds, so one that has been made can seem unstable, most of all where that element is among its competing phases.", "r²SCAN can give a metal moments that are too large, or that the real one lacks, and can choose the wrong order."], "structure": {"cell": {"a": 4.985, "b": 3.574, "c": 7.074, "beta": 110.75}, "sites": [["Nb", "2e", 0.2193, 0.25, 0.4284], ["Nb", "2e", 0.7217, 0.25, 0.9268], ["Fe", "2e", 0.1335, 0.25, 0.795], ["P", "2e", 0.6393, 0.25, 0.2889]], "relaxed_in": "r²SCAN", "starting_structure": "a calculated one from the Alexandria database"}, "values": {"is_altermagnet": false, "largest_spin_moment_within_a_sphere_μB": 1.8}, "ground_state": {"method": "r²SCAN", "program": "dft", "energy_above_hull_meV_per_atom": 117, "magnetic_order": "antiferromagnetic"}, "notes_on_the_results": {"notes": ["In the calculated order, spins are opposed in all of the Fe–Fe pairs at 3.57 Å and in half at 4.01 Å. The real crystal's pattern can be another.", "It isn't an altermagnet, since a translation takes one spin's atoms to the other's, which makes the two spins' bands the same at every k-point. None of the orders that were searched is one."]}}